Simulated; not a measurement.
{"formula": "ZrO2", "space_group": "P4_2/nmc", "property": "Raman spectrum", "method": {"name": "harmonic modes at Γ, from force constants, Born charges and Raman tensors by perturbation theory in r²SCAN, with Placzek's formula for a powder's areas at 532 nm and 300 K, off resonance", "program": "The DFT code, with our own scripts for the modes, their symmetries and their areas", "known_error": "In our tests on 40 insulators, half of 110 measured Raman lines were met within 1.4%, and nine in ten within 7%; the line of largest area was the one that is measured strongest in 8 of 10 crystals (whose spectra we took from memory), and no efficiency was set against a measured one."}, "notes": ["Strongest means of largest area. Widths aren't calculated, and a narrow line may stand taller.", "The remaining notes are on the crystal's structure and ground state.", "The gap in r²SCAN is typically 20 to 30% too narrow, by our tests."], "values": {"lines_allowed_by_symmetry": 6, "strongest_line_cm-1": 300, "strongest_line_percent_of_area": 52, "strongest_line_efficiency_1e-9_per_cm_per_sr": 390, "total_efficiency_1e-9_per_cm_per_sr": 750, "lines": [{"frequency_cm-1": 136, "symmetry": "Eg", "area_percent_of_strongest": 8, "kinetic_energy_and_motion": "Zr 97%"}, {"frequency_cm-1": 300, "symmetry": "A1g", "area_percent_of_strongest": 100, "kinetic_energy_and_motion": "O 100%"}, {"frequency_cm-1": 301, "symmetry": "B1g", "area_percent_of_strongest": 22, "kinetic_energy_and_motion": "Zr 90%"}, {"frequency_cm-1": 440, "symmetry": "Eg", "area_percent_of_strongest": 20, "kinetic_energy_and_motion": "O 98%"}, {"frequency_cm-1": 598, "symmetry": "B1g", "area_percent_of_strongest": 5, "kinetic_energy_and_motion": "O 90%"}, {"frequency_cm-1": 643, "symmetry": "Eg", "area_percent_of_strongest": 37, "kinetic_energy_and_motion": "O 98%; stretches Zr–O"}], "optical_modes_by_where_symmetry_allows_them": {"Raman": "A1g + 2B1g + 3Eg", "infrared": "A2u + 2Eu", "neither Raman nor infrared": "B2u"}, "mean_electronic_permittivity": 5.07}, "measured": ["Measured: electronic permittivity 4.9 (tetragonal, orientation average).", "Measured: electronic permittivity 4.9 (tetragonal, average over directions)."], "structure": {"origin_choice": 2, "cell": {"a": 3.601, "c": 5.228}, "sites": [["Zr", "2a", 0.75, 0.25, 0.75], ["O", "4d", 0.25, 0.25, 0.0532]], "relaxed_in": "r²SCAN", "starting_structure": "a calculated one from the Materials Project"}, "ground_state": {"method": "r²SCAN", "program": "dft", "energy_above_hull_meV_per_atom": 27, "magnetic_order": "none"}, "notes_on_the_results": {"notes": ["A separate calculation of its harmonic spectrum, by frozen waves, found no imaginary mode at its own wavevectors.", "The remaining notes are on the crystal's structure and ground state.", "The crystal lies 27 meV per atom above another structure of this formula, a measured one (COD 2300296) in space group P2_1/c."]}, "run_times": {"this_property": ["r²SCAN DFPT Γ-point phonons, permittivity and Born charges with their ground state (6 atoms, 150 k-points, 600-point k-mesh for the field's response in a reduced basis): 2.9 min on 4 vCPUs (AMD EPYC).", "r²SCAN DFPT Raman tensors and χ⁽²⁾ with their ground state (6 atoms, 75 k-points, 384-point k-mesh for the field's response in a reduced basis): 2.6 min on 16 vCPUs (AMD EPYC).", "Together these used 54 vCPU-minutes."]}}